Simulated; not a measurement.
{"series": "Added O atoms in amorphous In–Ga–Zn oxides with In:Zn = 2:1", "what_changes": "Ga's share of the cations, and the rate of cooling where the members' names differ in it", "about": "These values are gathered from the members' own records, and the series may have further members that aren't given here. A pair of members is compared in the methods that have both. The methods disagree on it if two put it in opposite orders, each by more than any stated margin, and it's otherwise too close to tell if one is within that margin. Signs are counted likewise. A percentage is null where the mean size is within the margin. Agreement between methods doesn't show that they're right.", "quantities": [{"quantity": "the mean over sites of the barrier of the lowest hop found at charge −2 (the spare oxide ion moves on), in eV", "methods_and_checks": ["Plane-wave PAW DFT in our DFT code, in periodic amorphous cells of about 72 metal atoms that a learned potential quenched and r²SCAN relaxed. r²SCAN found the structures, and the hybrids are single points there. DD-PBE0 has 1/ε∞ of exact exchange, and HISS is a double range-separated hybrid. Each site is an O that was chosen at random, apart from its cell's others. \"HSE06, relaxed\" is no single point, but has each structure converged again in HSE06. At each charge DFT relaxed starting structures about the site. Where a first round of those gave a form of the wanted sort, with an even number of electrons, a learned potential proposed more. The lowest form of that sort was taken, which needn't be the lowest in the cell. Where hops were searched, it then settled, step by step, into any lower minimum that it reaches with its charge kept, either over less than 0.2 eV or, if that minimum is no hop away, by a way no higher than its lowest hop. The film wasn't annealed about it. At −2 the added O is an oxide ion like the rest, and is taken to be the one that is left over when all O are matched to the perfect film's sites by the least movement. At 0 two O are bonded, as a peroxide. The first starts lay within about 3.5 Å of the chosen O, and were followed wherever they relaxed to. The charge −1, which has one hole within 4.2 Å of the added O, was searched from their forms. A single hole counts as trapped if two atoms have at least 0.45 of its spin in r²SCAN, by Hirshfeld's moments. r²SCAN tends to spread a hole, and to distort the film too little about it. It may find none where a hybrid would, and the hybrids' single points may bind one too weakly. That, or a missed form, would make the correlation energy U too low. So a hole was also relaxed in HSE06 directly, with the metals pushed back from one O near the defect, and the spin set there. It began from r²SCAN's lowest minimum, or from the form with no hole, and r²SCAN's starts may include its result. In \"HSE06, relaxed\", levels and comparisons between sites take the lower of the two forms, unless that hole went over 4.2 Å away. Where it's over 0.1 eV the lower, those comparisons leave out the other methods' values that involve this charge, as a film's means always do. They leave out those values in every method where HSE06's hole didn't stay at the defect, and r²SCAN's lies over 0.2 eV above one that spread or went elsewhere. A hop moves the defect by over 1.5 Å, or changes which anions are bonded to each other. It keeps its charge all the way, and in r²SCAN has a barrier back of at least 0.15 eV. Ways on which the charge leaves for a band weren't aimed at, and don't count. An oxide ion often moves by pushing on the next, so any O within 3 Å of it may make that move. But where the spare's own place moves no more than 1.5 Å, it's called a rearrangement, and isn't ranked among the ion's hops. A peroxide's paths were searched without spin, so a lower one on which its two holes part would be missed. A hop's barrier is r²SCAN's highest saddle over the start, with no zero-point energy or correction for images. Where it has several, those within 0.1 eV of that one were tested too, and some lower ones, as where its prefactor is large. So was every saddle at which a peroxide's bond is over 1.6 Å long, or shared with a third O, as the hybrids raise those. Its rate adds the waiting time over any of them that lengthens the wait by a quarter or more in some method. An untested one may still be the slowest. A rate is along that one way, and counts no time in any minimum but the start. A hop's end may fall further. A single hop may be undone, so these aren't the activation energies of diffusion. A hop is a site's lowest of its sort in r²SCAN, even where the defect would sooner ionise. A site has no value where none of that sort was converged, and may have none where its search suggests a lower one, so those that have one needn't be typical. Nor has it one in a method in which the hop is shallow, with a filled level at its start or a counted saddle over the conduction edge or within 0.3 eV of it. Of a site's hops that end with the same sort of bonds among anions, only the lowest counts, and none does where a lower way was left unjoined. Two sites that lead to one form and hop count once. The methods share their sites, so they can agree on a difference that is only the sites' scatter. At 14 sites of seven such defects in two compositions, r²SCAN's search was repeated with about twice the starts and paths. Two, of F and Cl in an O's place, found lower starts and hadn't ended. Of the others' 14 lowest barriers, eight stayed within 0.05 eV, and six fell, by 3 to 23%, so a lower hop is often missed. Converged again in cells four times as large, in r²SCAN at the lower cutoff, 13 barriers moved by 0.06 eV (root mean square; 4% of their mean), and one of them by about 20%. Another, which moves 26 atoms, didn't converge there. At the same structures, 94 r²SCAN barriers, none of them O₂'s, differed in VASP by 0.05 eV (root mean square; 4% of their mean), and the oxide ion's by 9%. Against the RPA at the same structures, 131 barriers of F, Cl, N₂ and the oxide ion differed by 8% in r²SCAN, 4% in HSE06, 5% in DD-PBE0 and 14% in HISS (root mean squares, over their mean of 1.3 eV). But 31 of a peroxide were on average 5% under the RPA's in r²SCAN, and 28% over it in HSE06, 33% in DD-PBE0 and 55% in HISS. These defects' prefactors weren't tested, and nor was the harmonic approximation. We know of no measured barrier or rate that is surely this defect's, so these values are unchecked."], "members": [{"member": "In:Ga:Zn = 2:0:1, cooled at 30 K/ps", "note": "Over 11 of 16 sites, with a standard error of about 0.11. At 9 of them, in some method and with electrons at the conduction edge, the defect may sooner change its charge.", "r²SCAN": 0.89, "HSE06": 0.9, "DD-PBE0": 0.9, "HISS": 0.95, "HSE06, relaxed": 0.89}, {"member": "In:Ga:Zn = 2:1:1, cooled at 10 K/ps", "note": "Over 12 of 16 sites, with a standard error of about 0.10. At 5 of them, in some method and with electrons at the conduction edge, the defect may sooner change its charge.", "r²SCAN": 0.85, "HSE06": 0.84, "DD-PBE0": 0.85, "HISS": 0.87, "HSE06, relaxed": 0.84}, {"member": "In:Ga:Zn = 2:3:1, cooled at 10 K/ps", "note": "Over 15 of 16 sites, with a standard error of about 0.08. At 3 of them, in some method and with electrons at the conduction edge, the defect may sooner change its charge.", "r²SCAN": 0.85, "HSE06": 0.85, "DD-PBE0": 0.86, "HISS": 0.91, "HSE06, relaxed": 0.85}], "agreement": {"margin": 0.15, "all methods": {"on_each_member's_sign": {"agree": 3, "disagree": 0}, "on_each_pair's_order": {"agree": 0, "disagree": 0, "too_close_to_tell": 3}}, "HSE06 against r²SCAN": {"on_each_member's_sign": {"agree": 3, "disagree": 0}, "on_each_pair's_order": {"agree": 0, "disagree": 0, "too_close_to_tell": 3}, "mean_difference": 0.0, "mean_absolute_difference_as_percent_of_the_mean_size": 0.8, "mean_absolute_difference_in_changes_between_members_as_percent_of_their_mean_size": null}, "DD-PBE0 against r²SCAN": {"on_each_member's_sign": {"agree": 3, "disagree": 0}, "on_each_pair's_order": {"agree": 0, "disagree": 0, "too_close_to_tell": 3}, "mean_difference": 0.00667, "mean_absolute_difference_as_percent_of_the_mean_size": 0.8, "mean_absolute_difference_in_changes_between_members_as_percent_of_their_mean_size": null}, "HISS against r²SCAN": {"on_each_member's_sign": {"agree": 3, "disagree": 0}, "on_each_pair's_order": {"agree": 0, "disagree": 0, "too_close_to_tell": 3}, "mean_difference": 0.0467, "mean_absolute_difference_as_percent_of_the_mean_size": 5.4, "mean_absolute_difference_in_changes_between_members_as_percent_of_their_mean_size": null}, "HSE06, relaxed against r²SCAN": {"on_each_member's_sign": {"agree": 3, "disagree": 0}, "on_each_pair's_order": {"agree": 0, "disagree": 0, "too_close_to_tell": 3}, "mean_difference": -0.00333, "mean_absolute_difference_as_percent_of_the_mean_size": 0.4, "mean_absolute_difference_in_changes_between_members_as_percent_of_their_mean_size": null}}}, {"quantity": "the mean over sites of log10 of the rate per second of the lowest hop found at charge −2 (the spare oxide ion moves on), at 400 °C", "methods_and_checks": ["Plane-wave PAW DFT in our DFT code, in periodic amorphous cells of about 72 metal atoms that a learned potential quenched and r²SCAN relaxed. r²SCAN found the structures, and the hybrids are single points there. DD-PBE0 has 1/ε∞ of exact exchange, and HISS is a double range-separated hybrid. Each site is an O that was chosen at random, apart from its cell's others. \"HSE06, relaxed\" is no single point, but has each structure converged again in HSE06. At each charge DFT relaxed starting structures about the site. Where a first round of those gave a form of the wanted sort, with an even number of electrons, a learned potential proposed more. The lowest form of that sort was taken, which needn't be the lowest in the cell. Where hops were searched, it then settled, step by step, into any lower minimum that it reaches with its charge kept, either over less than 0.2 eV or, if that minimum is no hop away, by a way no higher than its lowest hop. The film wasn't annealed about it. At −2 the added O is an oxide ion like the rest, and is taken to be the one that is left over when all O are matched to the perfect film's sites by the least movement. At 0 two O are bonded, as a peroxide. The first starts lay within about 3.5 Å of the chosen O, and were followed wherever they relaxed to. The charge −1, which has one hole within 4.2 Å of the added O, was searched from their forms. A single hole counts as trapped if two atoms have at least 0.45 of its spin in r²SCAN, by Hirshfeld's moments. r²SCAN tends to spread a hole, and to distort the film too little about it. It may find none where a hybrid would, and the hybrids' single points may bind one too weakly. That, or a missed form, would make the correlation energy U too low. So a hole was also relaxed in HSE06 directly, with the metals pushed back from one O near the defect, and the spin set there. It began from r²SCAN's lowest minimum, or from the form with no hole, and r²SCAN's starts may include its result. In \"HSE06, relaxed\", levels and comparisons between sites take the lower of the two forms, unless that hole went over 4.2 Å away. Where it's over 0.1 eV the lower, those comparisons leave out the other methods' values that involve this charge, as a film's means always do. They leave out those values in every method where HSE06's hole didn't stay at the defect, and r²SCAN's lies over 0.2 eV above one that spread or went elsewhere. A hop moves the defect by over 1.5 Å, or changes which anions are bonded to each other. It keeps its charge all the way, and in r²SCAN has a barrier back of at least 0.15 eV. Ways on which the charge leaves for a band weren't aimed at, and don't count. An oxide ion often moves by pushing on the next, so any O within 3 Å of it may make that move. But where the spare's own place moves no more than 1.5 Å, it's called a rearrangement, and isn't ranked among the ion's hops. A peroxide's paths were searched without spin, so a lower one on which its two holes part would be missed. A hop's barrier is r²SCAN's highest saddle over the start, with no zero-point energy or correction for images. Where it has several, those within 0.1 eV of that one were tested too, and some lower ones, as where its prefactor is large. So was every saddle at which a peroxide's bond is over 1.6 Å long, or shared with a third O, as the hybrids raise those. Its rate adds the waiting time over any of them that lengthens the wait by a quarter or more in some method. An untested one may still be the slowest. A rate is along that one way, and counts no time in any minimum but the start. A hop's end may fall further. A single hop may be undone, so these aren't the activation energies of diffusion. A hop is a site's lowest of its sort in r²SCAN, even where the defect would sooner ionise. A site has no value where none of that sort was converged, and may have none where its search suggests a lower one, so those that have one needn't be typical. Nor has it one in a method in which the hop is shallow, with a filled level at its start or a counted saddle over the conduction edge or within 0.3 eV of it. Of a site's hops that end with the same sort of bonds among anions, only the lowest counts, and none does where a lower way was left unjoined. Rates are from harmonic transition-state theory with quantum modes and no thermal expansion, times Skodje and Truhlar's tunnelling factor for a parabolic barrier. A prefactor is one saddle's rate divided by exp(−barrier/kT), so it includes the zero-point energy, which the barrier leaves out. Every method's rate has r²SCAN's prefactor, in which any other mode within 15 cm⁻¹ of zero counts as 15. Two sites that lead to one form and hop count once. The methods share their sites, so they can agree on a difference that is only the sites' scatter. At 14 sites of seven such defects in two compositions, r²SCAN's search was repeated with about twice the starts and paths. Two, of F and Cl in an O's place, found lower starts and hadn't ended. Of the others' 14 lowest barriers, eight stayed within 0.05 eV, and six fell, by 3 to 23%, so a lower hop is often missed. Converged again in cells four times as large, in r²SCAN at the lower cutoff, 13 barriers moved by 0.06 eV (root mean square; 4% of their mean), and one of them by about 20%. Another, which moves 26 atoms, didn't converge there. At the same structures, 94 r²SCAN barriers, none of them O₂'s, differed in VASP by 0.05 eV (root mean square; 4% of their mean), and the oxide ion's by 9%. Against the RPA at the same structures, 131 barriers of F, Cl, N₂ and the oxide ion differed by 8% in r²SCAN, 4% in HSE06, 5% in DD-PBE0 and 14% in HISS (root mean squares, over their mean of 1.3 eV). But 31 of a peroxide were on average 5% under the RPA's in r²SCAN, and 28% over it in HSE06, 33% in DD-PBE0 and 55% in HISS. These defects' prefactors weren't tested, and nor was the harmonic approximation. We know of no measured barrier or rate that is surely this defect's, so these values are unchecked."], "members": [{"member": "In:Ga:Zn = 2:0:1, cooled at 30 K/ps", "note": "Over 11 of 16 sites, with a standard error of about 0.77. At 9 of them, in some method and with electrons at the conduction edge, the defect may sooner change its charge.", "r²SCAN": 6.5, "HSE06": 6.5, "DD-PBE0": 6.5, "HISS": 6.2, "HSE06, relaxed": 6.6}, {"member": "In:Ga:Zn = 2:1:1, cooled at 10 K/ps", "note": "Over 12 of 16 sites, with a standard error of about 0.74. At 5 of them, in some method and with electrons at the conduction edge, the defect may sooner change its charge.", "r²SCAN": 6.6, "HSE06": 6.7, "DD-PBE0": 6.7, "HISS": 6.5, "HSE06, relaxed": 6.7}, {"member": "In:Ga:Zn = 2:3:1, cooled at 10 K/ps", "note": "Over 15 of 16 sites, with a standard error of about 0.62. At 3 of them, in some method and with electrons at the conduction edge, the defect may sooner change its charge.", "r²SCAN": 6.5, "HSE06": 6.5, "DD-PBE0": 6.4, "HISS": 6.1, "HSE06, relaxed": 6.5}], "agreement": {"margin": 1.08, "all methods": {"on_each_member's_sign": {"agree": 3, "disagree": 0}, "on_each_pair's_order": {"agree": 0, "disagree": 0, "too_close_to_tell": 3}}, "HSE06 against r²SCAN": {"on_each_member's_sign": {"agree": 3, "disagree": 0}, "on_each_pair's_order": {"agree": 0, "disagree": 0, "too_close_to_tell": 3}, "mean_difference": 0.0333, "mean_absolute_difference_as_percent_of_the_mean_size": 0.5, "mean_absolute_difference_in_changes_between_members_as_percent_of_their_mean_size": null}, "DD-PBE0 against r²SCAN": {"on_each_member's_sign": {"agree": 3, "disagree": 0}, "on_each_pair's_order": {"agree": 0, "disagree": 0, "too_close_to_tell": 3}, "mean_difference": 0.0, "mean_absolute_difference_as_percent_of_the_mean_size": 1.0, "mean_absolute_difference_in_changes_between_members_as_percent_of_their_mean_size": null}, "HISS against r²SCAN": {"on_each_member's_sign": {"agree": 3, "disagree": 0}, "on_each_pair's_order": {"agree": 0, "disagree": 0, "too_close_to_tell": 3}, "mean_difference": -0.267, "mean_absolute_difference_as_percent_of_the_mean_size": 4.1, "mean_absolute_difference_in_changes_between_members_as_percent_of_their_mean_size": null}, "HSE06, relaxed against r²SCAN": {"on_each_member's_sign": {"agree": 3, "disagree": 0}, "on_each_pair's_order": {"agree": 0, "disagree": 0, "too_close_to_tell": 3}, "mean_difference": 0.0667, "mean_absolute_difference_as_percent_of_the_mean_size": 1.0, "mean_absolute_difference_in_changes_between_members_as_percent_of_their_mean_size": null}}}, {"quantity": "the mean over sites of the barrier of the lowest hop found at charge 0 (the O–O bond passes to another pair of O), in eV", "methods_and_checks": ["Plane-wave PAW DFT in our DFT code, in periodic amorphous cells of about 72 metal atoms that a learned potential quenched and r²SCAN relaxed. r²SCAN found the structures, and the hybrids are single points there. DD-PBE0 has 1/ε∞ of exact exchange, and HISS is a double range-separated hybrid. Each site is an O that was chosen at random, apart from its cell's others. \"HSE06, relaxed\" is no single point, but has each structure converged again in HSE06. At each charge DFT relaxed starting structures about the site. Where a first round of those gave a form of the wanted sort, with an even number of electrons, a learned potential proposed more. The lowest form of that sort was taken, which needn't be the lowest in the cell. Where hops were searched, it then settled, step by step, into any lower minimum that it reaches with its charge kept, either over less than 0.2 eV or, if that minimum is no hop away, by a way no higher than its lowest hop. The film wasn't annealed about it. At −2 the added O is an oxide ion like the rest, and is taken to be the one that is left over when all O are matched to the perfect film's sites by the least movement. At 0 two O are bonded, as a peroxide. The first starts lay within about 3.5 Å of the chosen O, and were followed wherever they relaxed to. The charge −1, which has one hole within 4.2 Å of the added O, was searched from their forms. A single hole counts as trapped if two atoms have at least 0.45 of its spin in r²SCAN, by Hirshfeld's moments. r²SCAN tends to spread a hole, and to distort the film too little about it. It may find none where a hybrid would, and the hybrids' single points may bind one too weakly. That, or a missed form, would make the correlation energy U too low. So a hole was also relaxed in HSE06 directly, with the metals pushed back from one O near the defect, and the spin set there. It began from r²SCAN's lowest minimum, or from the form with no hole, and r²SCAN's starts may include its result. In \"HSE06, relaxed\", levels and comparisons between sites take the lower of the two forms, unless that hole went over 4.2 Å away. Where it's over 0.1 eV the lower, those comparisons leave out the other methods' values that involve this charge, as a film's means always do. They leave out those values in every method where HSE06's hole didn't stay at the defect, and r²SCAN's lies over 0.2 eV above one that spread or went elsewhere. A hop moves the defect by over 1.5 Å, or changes which anions are bonded to each other. It keeps its charge all the way, and in r²SCAN has a barrier back of at least 0.15 eV. Ways on which the charge leaves for a band weren't aimed at, and don't count. An oxide ion often moves by pushing on the next, so any O within 3 Å of it may make that move. But where the spare's own place moves no more than 1.5 Å, it's called a rearrangement, and isn't ranked among the ion's hops. A peroxide's paths were searched without spin, so a lower one on which its two holes part would be missed. A hop's barrier is r²SCAN's highest saddle over the start, with no zero-point energy or correction for images. Where it has several, those within 0.1 eV of that one were tested too, and some lower ones, as where its prefactor is large. So was every saddle at which a peroxide's bond is over 1.6 Å long, or shared with a third O, as the hybrids raise those. Its rate adds the waiting time over any of them that lengthens the wait by a quarter or more in some method. An untested one may still be the slowest. A rate is along that one way, and counts no time in any minimum but the start. A hop's end may fall further. A single hop may be undone, so these aren't the activation energies of diffusion. A hop is a site's lowest of its sort in r²SCAN, even where the defect would sooner ionise. A site has no value where none of that sort was converged, and may have none where its search suggests a lower one, so those that have one needn't be typical. Nor has it one in a method in which the hop is shallow, with a filled level at its start or a counted saddle over the conduction edge or within 0.3 eV of it. Of a site's hops that end with the same sort of bonds among anions, only the lowest counts, and none does where a lower way was left unjoined. Two sites that lead to one form and hop count once. The methods share their sites, so they can agree on a difference that is only the sites' scatter. At 14 sites of seven such defects in two compositions, r²SCAN's search was repeated with about twice the starts and paths. Two, of F and Cl in an O's place, found lower starts and hadn't ended. Of the others' 14 lowest barriers, eight stayed within 0.05 eV, and six fell, by 3 to 23%, so a lower hop is often missed. Converged again in cells four times as large, in r²SCAN at the lower cutoff, 13 barriers moved by 0.06 eV (root mean square; 4% of their mean), and one of them by about 20%. Another, which moves 26 atoms, didn't converge there. At the same structures, 94 r²SCAN barriers, none of them O₂'s, differed in VASP by 0.05 eV (root mean square; 4% of their mean), and the oxide ion's by 9%. Against the RPA at the same structures, 131 barriers of F, Cl, N₂ and the oxide ion differed by 8% in r²SCAN, 4% in HSE06, 5% in DD-PBE0 and 14% in HISS (root mean squares, over their mean of 1.3 eV). But 31 of a peroxide were on average 5% under the RPA's in r²SCAN, and 28% over it in HSE06, 33% in DD-PBE0 and 55% in HISS. These defects' prefactors weren't tested, and nor was the harmonic approximation. We know of no measured barrier or rate that is surely this defect's, so these values are unchecked."], "members": [{"member": "In:Ga:Zn = 2:0:1, cooled at 30 K/ps", "note": "Over 14 of 16 sites, with a standard error of about 0.08. At 14 of them, in some method and with electrons at the conduction edge, the defect may sooner change its charge.", "r²SCAN": 1.0, "HSE06": 1.44, "DD-PBE0": 1.45, "HISS": 1.82, "HSE06, relaxed": 1.44}, {"member": "In:Ga:Zn = 2:1:1, cooled at 10 K/ps", "note": "Over 16 of 16 sites, with a standard error of about 0.06. At 16 of them, in some method and with electrons at the conduction edge, the defect may sooner change its charge.", "r²SCAN": 1.06, "HSE06": 1.41, "DD-PBE0": 1.46, "HISS": 1.71, "HSE06, relaxed": 1.41}, {"member": "In:Ga:Zn = 2:3:1, cooled at 10 K/ps", "note": "Over 13 of 16 sites, with a standard error of about 0.07. At 13 of them, in some method and with electrons at the conduction edge, the defect may sooner change its charge.", "r²SCAN": 1.07, "HSE06": 1.42, "DD-PBE0": 1.49, "HISS": 1.73, "HSE06, relaxed": 1.43}], "agreement": {"margin": 0.11, "all methods": {"on_each_member's_sign": {"agree": 3, "disagree": 0}, "on_each_pair's_order": {"agree": 0, "disagree": 0, "too_close_to_tell": 3}}, "HSE06 against r²SCAN": {"on_each_member's_sign": {"agree": 3, "disagree": 0}, "on_each_pair's_order": {"agree": 0, "disagree": 0, "too_close_to_tell": 3}, "mean_difference": 0.38, "mean_absolute_difference_as_percent_of_the_mean_size": 36.4, "mean_absolute_difference_in_changes_between_members_as_percent_of_their_mean_size": null}, "DD-PBE0 against r²SCAN": {"on_each_member's_sign": {"agree": 3, "disagree": 0}, "on_each_pair's_order": {"agree": 0, "disagree": 0, "too_close_to_tell": 3}, "mean_difference": 0.423, "mean_absolute_difference_as_percent_of_the_mean_size": 40.6, "mean_absolute_difference_in_changes_between_members_as_percent_of_their_mean_size": null}, "HISS against r²SCAN": {"on_each_member's_sign": {"agree": 3, "disagree": 0}, "on_each_pair's_order": {"agree": 0, "disagree": 0, "too_close_to_tell": 3}, "mean_difference": 0.71, "mean_absolute_difference_as_percent_of_the_mean_size": 68.1, "mean_absolute_difference_in_changes_between_members_as_percent_of_their_mean_size": null}, "HSE06, relaxed against r²SCAN": {"on_each_member's_sign": {"agree": 3, "disagree": 0}, "on_each_pair's_order": {"agree": 0, "disagree": 0, "too_close_to_tell": 3}, "mean_difference": 0.383, "mean_absolute_difference_as_percent_of_the_mean_size": 36.7, "mean_absolute_difference_in_changes_between_members_as_percent_of_their_mean_size": null}}}, {"quantity": "the mean over sites of log10 of the rate per second of the lowest hop found at charge 0 (the O–O bond passes to another pair of O), at 400 °C", "methods_and_checks": ["Plane-wave PAW DFT in our DFT code, in periodic amorphous cells of about 72 metal atoms that a learned potential quenched and r²SCAN relaxed. r²SCAN found the structures, and the hybrids are single points there. DD-PBE0 has 1/ε∞ of exact exchange, and HISS is a double range-separated hybrid. Each site is an O that was chosen at random, apart from its cell's others. \"HSE06, relaxed\" is no single point, but has each structure converged again in HSE06. At each charge DFT relaxed starting structures about the site. Where a first round of those gave a form of the wanted sort, with an even number of electrons, a learned potential proposed more. The lowest form of that sort was taken, which needn't be the lowest in the cell. Where hops were searched, it then settled, step by step, into any lower minimum that it reaches with its charge kept, either over less than 0.2 eV or, if that minimum is no hop away, by a way no higher than its lowest hop. The film wasn't annealed about it. At −2 the added O is an oxide ion like the rest, and is taken to be the one that is left over when all O are matched to the perfect film's sites by the least movement. At 0 two O are bonded, as a peroxide. The first starts lay within about 3.5 Å of the chosen O, and were followed wherever they relaxed to. The charge −1, which has one hole within 4.2 Å of the added O, was searched from their forms. A single hole counts as trapped if two atoms have at least 0.45 of its spin in r²SCAN, by Hirshfeld's moments. r²SCAN tends to spread a hole, and to distort the film too little about it. It may find none where a hybrid would, and the hybrids' single points may bind one too weakly. That, or a missed form, would make the correlation energy U too low. So a hole was also relaxed in HSE06 directly, with the metals pushed back from one O near the defect, and the spin set there. It began from r²SCAN's lowest minimum, or from the form with no hole, and r²SCAN's starts may include its result. In \"HSE06, relaxed\", levels and comparisons between sites take the lower of the two forms, unless that hole went over 4.2 Å away. Where it's over 0.1 eV the lower, those comparisons leave out the other methods' values that involve this charge, as a film's means always do. They leave out those values in every method where HSE06's hole didn't stay at the defect, and r²SCAN's lies over 0.2 eV above one that spread or went elsewhere. A hop moves the defect by over 1.5 Å, or changes which anions are bonded to each other. It keeps its charge all the way, and in r²SCAN has a barrier back of at least 0.15 eV. Ways on which the charge leaves for a band weren't aimed at, and don't count. An oxide ion often moves by pushing on the next, so any O within 3 Å of it may make that move. But where the spare's own place moves no more than 1.5 Å, it's called a rearrangement, and isn't ranked among the ion's hops. A peroxide's paths were searched without spin, so a lower one on which its two holes part would be missed. A hop's barrier is r²SCAN's highest saddle over the start, with no zero-point energy or correction for images. Where it has several, those within 0.1 eV of that one were tested too, and some lower ones, as where its prefactor is large. So was every saddle at which a peroxide's bond is over 1.6 Å long, or shared with a third O, as the hybrids raise those. Its rate adds the waiting time over any of them that lengthens the wait by a quarter or more in some method. An untested one may still be the slowest. A rate is along that one way, and counts no time in any minimum but the start. A hop's end may fall further. A single hop may be undone, so these aren't the activation energies of diffusion. A hop is a site's lowest of its sort in r²SCAN, even where the defect would sooner ionise. A site has no value where none of that sort was converged, and may have none where its search suggests a lower one, so those that have one needn't be typical. Nor has it one in a method in which the hop is shallow, with a filled level at its start or a counted saddle over the conduction edge or within 0.3 eV of it. Of a site's hops that end with the same sort of bonds among anions, only the lowest counts, and none does where a lower way was left unjoined. Rates are from harmonic transition-state theory with quantum modes and no thermal expansion, times Skodje and Truhlar's tunnelling factor for a parabolic barrier. A prefactor is one saddle's rate divided by exp(−barrier/kT), so it includes the zero-point energy, which the barrier leaves out. Every method's rate has r²SCAN's prefactor, in which any other mode within 15 cm⁻¹ of zero counts as 15. Two sites that lead to one form and hop count once. The methods share their sites, so they can agree on a difference that is only the sites' scatter. At 14 sites of seven such defects in two compositions, r²SCAN's search was repeated with about twice the starts and paths. Two, of F and Cl in an O's place, found lower starts and hadn't ended. Of the others' 14 lowest barriers, eight stayed within 0.05 eV, and six fell, by 3 to 23%, so a lower hop is often missed. Converged again in cells four times as large, in r²SCAN at the lower cutoff, 13 barriers moved by 0.06 eV (root mean square; 4% of their mean), and one of them by about 20%. Another, which moves 26 atoms, didn't converge there. At the same structures, 94 r²SCAN barriers, none of them O₂'s, differed in VASP by 0.05 eV (root mean square; 4% of their mean), and the oxide ion's by 9%. Against the RPA at the same structures, 131 barriers of F, Cl, N₂ and the oxide ion differed by 8% in r²SCAN, 4% in HSE06, 5% in DD-PBE0 and 14% in HISS (root mean squares, over their mean of 1.3 eV). But 31 of a peroxide were on average 5% under the RPA's in r²SCAN, and 28% over it in HSE06, 33% in DD-PBE0 and 55% in HISS. These defects' prefactors weren't tested, and nor was the harmonic approximation. We know of no measured barrier or rate that is surely this defect's, so these values are unchecked."], "members": [{"member": "In:Ga:Zn = 2:0:1, cooled at 30 K/ps", "note": "Over 14 of 16 sites, with a standard error of about 0.41. At 14 of them, in some method and with electrons at the conduction edge, the defect may sooner change its charge.", "r²SCAN": 6.2, "HSE06": 2.9, "DD-PBE0": 2.8, "HISS": 0.1, "HSE06, relaxed": 2.9}, {"member": "In:Ga:Zn = 2:1:1, cooled at 10 K/ps", "note": "Over 16 of 16 sites, with a standard error of about 0.46. At 16 of them, in some method and with electrons at the conduction edge, the defect may sooner change its charge.", "r²SCAN": 5.2, "HSE06": 2.6, "DD-PBE0": 2.2, "HISS": 0.4, "HSE06, relaxed": 2.6}, {"member": "In:Ga:Zn = 2:3:1, cooled at 10 K/ps", "note": "Over 12 of 16 sites, with a standard error of about 0.48. Those that have it needn't be typical. At 12 of them, in some method and with electrons at the conduction edge, the defect may sooner change its charge.", "r²SCAN": 4.8, "HSE06": 2.2, "DD-PBE0": 1.6, "HISS": -0.1, "HSE06, relaxed": 2.2}], "agreement": {"margin": 0.69, "all methods": {"on_each_member's_sign": {"agree": 0, "disagree": 0, "too_close_to_tell": 3}, "on_each_pair's_order": {"agree": 0, "disagree": 0, "too_close_to_tell": 3}}, "HSE06 against r²SCAN": {"on_each_member's_sign": {"agree": 3, "disagree": 0}, "on_each_pair's_order": {"agree": 1, "disagree": 0, "too_close_to_tell": 2}, "mean_difference": -2.83, "mean_absolute_difference_as_percent_of_the_mean_size": 52.5, "mean_absolute_difference_in_changes_between_members_as_percent_of_their_mean_size": 50.0}, "DD-PBE0 against r²SCAN": {"on_each_member's_sign": {"agree": 3, "disagree": 0}, "on_each_pair's_order": {"agree": 1, "disagree": 0, "too_close_to_tell": 2}, "mean_difference": -3.2, "mean_absolute_difference_as_percent_of_the_mean_size": 59.3, "mean_absolute_difference_in_changes_between_members_as_percent_of_their_mean_size": 28.6}, "HISS against r²SCAN": {"on_each_member's_sign": {"agree": 0, "disagree": 0, "too_close_to_tell": 3}, "on_each_pair's_order": {"agree": 0, "disagree": 0, "too_close_to_tell": 3}, "mean_difference": -5.27, "mean_absolute_difference_as_percent_of_the_mean_size": 97.5, "mean_absolute_difference_in_changes_between_members_as_percent_of_their_mean_size": 92.9}, "HSE06, relaxed against r²SCAN": {"on_each_member's_sign": {"agree": 3, "disagree": 0}, "on_each_pair's_order": {"agree": 1, "disagree": 0, "too_close_to_tell": 2}, "mean_difference": -2.83, "mean_absolute_difference_as_percent_of_the_mean_size": 52.5, "mean_absolute_difference_in_changes_between_members_as_percent_of_their_mean_size": 50.0}}}, {"quantity": "the mean over sites of the level (0/−2) from the conduction edge, in eV", "methods_and_checks": ["Plane-wave PAW DFT in our DFT code, in periodic amorphous cells of about 72 metal atoms that a learned potential quenched and r²SCAN relaxed. r²SCAN found the structures, and the hybrids are single points there. DD-PBE0 has 1/ε∞ of exact exchange, and HISS is a double range-separated hybrid. Each site is an O that was chosen at random, apart from its cell's others. \"HSE06, relaxed\" is no single point, but has each structure converged again in HSE06. At each charge DFT relaxed starting structures about the site. Where a first round of those gave a form of the wanted sort, with an even number of electrons, a learned potential proposed more. The lowest form of that sort was taken, which needn't be the lowest in the cell. Where hops were searched, it then settled, step by step, into any lower minimum that it reaches with its charge kept, either over less than 0.2 eV or, if that minimum is no hop away, by a way no higher than its lowest hop. The film wasn't annealed about it. At −2 the added O is an oxide ion like the rest, and is taken to be the one that is left over when all O are matched to the perfect film's sites by the least movement. At 0 two O are bonded, as a peroxide. The first starts lay within about 3.5 Å of the chosen O, and were followed wherever they relaxed to. The charge −1, which has one hole within 4.2 Å of the added O, was searched from their forms. A single hole counts as trapped if two atoms have at least 0.45 of its spin in r²SCAN, by Hirshfeld's moments. r²SCAN tends to spread a hole, and to distort the film too little about it. It may find none where a hybrid would, and the hybrids' single points may bind one too weakly. That, or a missed form, would make the correlation energy U too low. So a hole was also relaxed in HSE06 directly, with the metals pushed back from one O near the defect, and the spin set there. It began from r²SCAN's lowest minimum, or from the form with no hole, and r²SCAN's starts may include its result. In \"HSE06, relaxed\", levels and comparisons between sites take the lower of the two forms, unless that hole went over 4.2 Å away. Where it's over 0.1 eV the lower, those comparisons leave out the other methods' values that involve this charge, as a film's means always do. They leave out those values in every method where HSE06's hole didn't stay at the defect, and r²SCAN's lies over 0.2 eV above one that spread or went elsewhere. A formation energy has the Fermi level at the same method's conduction edge, counts O from ½O₂ at rest, and has Kumagai and Oba's correction for a charge's images. A level (q/q′) is the Fermi level at which those charges' lowest forms tie. Unless they say otherwise, levels are counted from the same method's conduction edge in the perfect cell, with its atoms at rest, so a positive one is in the band. The valence edge is that cell's highest filled level, and a level under it means that the holes would rather be in the band. Two charges' forms may lie at different places, and what is calculated from both then includes the energy of that move. A site that has no such form, as one that traps nothing, has no value. Two sites that lead to one form count once. The methods share their sites, so they can agree on a difference that is only the sites' scatter. At 30 sites of ten such defects in three compositions, r²SCAN's search was repeated with up to twice the starts and other random shakes. Of their 55 forms, 51 kept their energy within 0.05 eV. The other four differed by 0.3 to 0.5 eV (20 to 35% of r²SCAN's mean gap), two each way, so a search can miss a lower form. In cells four times as large, relaxed again in r²SCAN at the lower cutoff and with no new search, 55 formation energies moved by 0.13 eV, and 39 levels by 0.12 (root mean squares; both about 9% of that gap). Those of charged added O, of two holes and of two trapped electrons moved by up to 0.5. At the same structures, 16 r²SCAN levels differed in VASP by 0.04 eV, and 47 formation energies by 0.08 (root mean squares; 3 and 6% of that gap). From each method's conduction edge, 27 two-electron levels of added O, and of N, F or Cl in an O's place, lay on average 0.60 eV higher in r²SCAN than in the RPA with G₀W₀'s edge, and 0.42 higher in HSE06 (20 and 14% of G₀W₀'s gap). DD-PBE0's and HISS's differed from the RPA's by 2 and 4% of it (root mean squares). No energy or level of this defect in an amorphous film was compared with a measurement, so those and their trends with composition are unchecked. We found no sound measured energy of a peroxide of In, Ga or Zn. In crystals, the enthalpies of making Li₂O₂, SrO₂ and BaO₂ from their metals' oxides and O₂ were compared with measured ones, at 298 K and with r²SCAN's harmonic modes. HSE06's were too high by 0.29 eV for each added O (a root mean square; 49% of their size), which misses our bar of 0.2 eV, DD-PBE0's by 49%, HISS's by 41% and r²SCAN's by 27%. HSE06's changes between metals were off by 17% of the measured changes, within our bar of 50%. HSE06's gap of amorphous InGaZnO₄ is 21% under measured ones, and DD-PBE0's and HISS's are 8 to 9% over."], "members": [{"member": "In:Ga:Zn = 2:0:1, cooled at 30 K/ps", "note": "Over 14 of 16 sites, with a standard error of about 0.05. Hops were searched at 15 sites, which lets a form settle lower.", "r²SCAN": -0.5, "HSE06": -0.6, "DD-PBE0": -0.89, "HISS": -1.02, "HSE06, relaxed": -0.64}, {"member": "In:Ga:Zn = 2:1:1, cooled at 10 K/ps", "note": "Over 15 of 16 sites, with a standard error of about 0.05. Hops were searched at 16 sites, which lets a form settle lower.", "r²SCAN": -0.72, "HSE06": -0.87, "DD-PBE0": -1.24, "HISS": -1.31, "HSE06, relaxed": -0.91}, {"member": "In:Ga:Zn = 2:3:1, cooled at 10 K/ps", "note": "Over 14 of 16 sites, with a standard error of about 0.06. Hops were searched at 16 sites, which lets a form settle lower.", "r²SCAN": -0.97, "HSE06": -1.13, "DD-PBE0": -1.57, "HISS": -1.56, "HSE06, relaxed": -1.17}], "agreement": {"margin": 0.08, "all methods": {"on_each_member's_sign": {"agree": 3, "disagree": 0}, "on_each_pair's_order": {"agree": 3, "disagree": 0}}, "HSE06 against r²SCAN": {"on_each_member's_sign": {"agree": 3, "disagree": 0}, "on_each_pair's_order": {"agree": 3, "disagree": 0}, "mean_difference": -0.137, "mean_absolute_difference_as_percent_of_the_mean_size": 18.7, "mean_absolute_difference_in_changes_between_members_as_percent_of_their_mean_size": 12.8}, "DD-PBE0 against r²SCAN": {"on_each_member's_sign": {"agree": 3, "disagree": 0}, "on_each_pair's_order": {"agree": 3, "disagree": 0}, "mean_difference": -0.503, "mean_absolute_difference_as_percent_of_the_mean_size": 68.9, "mean_absolute_difference_in_changes_between_members_as_percent_of_their_mean_size": 44.7}, "HISS against r²SCAN": {"on_each_member's_sign": {"agree": 3, "disagree": 0}, "on_each_pair's_order": {"agree": 3, "disagree": 0}, "mean_difference": -0.567, "mean_absolute_difference_as_percent_of_the_mean_size": 77.6, "mean_absolute_difference_in_changes_between_members_as_percent_of_their_mean_size": 14.9}, "HSE06, relaxed against r²SCAN": {"on_each_member's_sign": {"agree": 3, "disagree": 0}, "on_each_pair's_order": {"agree": 3, "disagree": 0}, "mean_difference": -0.177, "mean_absolute_difference_as_percent_of_the_mean_size": 24.2, "mean_absolute_difference_in_changes_between_members_as_percent_of_their_mean_size": 12.8}}}, {"quantity": "the mean over sites of the level (0/−1) from the conduction edge, in eV", "methods_and_checks": ["Plane-wave PAW DFT in our DFT code, in periodic amorphous cells of about 72 metal atoms that a learned potential quenched and r²SCAN relaxed. r²SCAN found the structures, and the hybrids are single points there. DD-PBE0 has 1/ε∞ of exact exchange, and HISS is a double range-separated hybrid. Each site is an O that was chosen at random, apart from its cell's others. \"HSE06, relaxed\" is no single point, but has each structure converged again in HSE06. At each charge DFT relaxed starting structures about the site. Where a first round of those gave a form of the wanted sort, with an even number of electrons, a learned potential proposed more. The lowest form of that sort was taken, which needn't be the lowest in the cell. Where hops were searched, it then settled, step by step, into any lower minimum that it reaches with its charge kept, either over less than 0.2 eV or, if that minimum is no hop away, by a way no higher than its lowest hop. The film wasn't annealed about it. At −2 the added O is an oxide ion like the rest, and is taken to be the one that is left over when all O are matched to the perfect film's sites by the least movement. At 0 two O are bonded, as a peroxide. The first starts lay within about 3.5 Å of the chosen O, and were followed wherever they relaxed to. The charge −1, which has one hole within 4.2 Å of the added O, was searched from their forms. A single hole counts as trapped if two atoms have at least 0.45 of its spin in r²SCAN, by Hirshfeld's moments. r²SCAN tends to spread a hole, and to distort the film too little about it. It may find none where a hybrid would, and the hybrids' single points may bind one too weakly. That, or a missed form, would make the correlation energy U too low. So a hole was also relaxed in HSE06 directly, with the metals pushed back from one O near the defect, and the spin set there. It began from r²SCAN's lowest minimum, or from the form with no hole, and r²SCAN's starts may include its result. In \"HSE06, relaxed\", levels and comparisons between sites take the lower of the two forms, unless that hole went over 4.2 Å away. Where it's over 0.1 eV the lower, those comparisons leave out the other methods' values that involve this charge, as a film's means always do. They leave out those values in every method where HSE06's hole didn't stay at the defect, and r²SCAN's lies over 0.2 eV above one that spread or went elsewhere. A formation energy has the Fermi level at the same method's conduction edge, counts O from ½O₂ at rest, and has Kumagai and Oba's correction for a charge's images. A level (q/q′) is the Fermi level at which those charges' lowest forms tie. Unless they say otherwise, levels are counted from the same method's conduction edge in the perfect cell, with its atoms at rest, so a positive one is in the band. The valence edge is that cell's highest filled level, and a level under it means that the holes would rather be in the band. Two charges' forms may lie at different places, and what is calculated from both then includes the energy of that move. A site that has no such form, as one that traps nothing, has no value. Two sites that lead to one form count once. The methods share their sites, so they can agree on a difference that is only the sites' scatter. At 30 sites of ten such defects in three compositions, r²SCAN's search was repeated with up to twice the starts and other random shakes. Of their 55 forms, 51 kept their energy within 0.05 eV. The other four differed by 0.3 to 0.5 eV (20 to 35% of r²SCAN's mean gap), two each way, so a search can miss a lower form. In cells four times as large, relaxed again in r²SCAN at the lower cutoff and with no new search, 55 formation energies moved by 0.13 eV, and 39 levels by 0.12 (root mean squares; both about 9% of that gap). Those of charged added O, of two holes and of two trapped electrons moved by up to 0.5. At the same structures, 16 r²SCAN levels differed in VASP by 0.04 eV, and 47 formation energies by 0.08 (root mean squares; 3 and 6% of that gap). From each method's conduction edge, 27 two-electron levels of added O, and of N, F or Cl in an O's place, lay on average 0.60 eV higher in r²SCAN than in the RPA with G₀W₀'s edge, and 0.42 higher in HSE06 (20 and 14% of G₀W₀'s gap). DD-PBE0's and HISS's differed from the RPA's by 2 and 4% of it (root mean squares). No energy or level of this defect in an amorphous film was compared with a measurement, so those and their trends with composition are unchecked. We found no sound measured energy of a peroxide of In, Ga or Zn. In crystals, the enthalpies of making Li₂O₂, SrO₂ and BaO₂ from their metals' oxides and O₂ were compared with measured ones, at 298 K and with r²SCAN's harmonic modes. HSE06's were too high by 0.29 eV for each added O (a root mean square; 49% of their size), which misses our bar of 0.2 eV, DD-PBE0's by 49%, HISS's by 41% and r²SCAN's by 27%. HSE06's changes between metals were off by 17% of the measured changes, within our bar of 50%. HSE06's gap of amorphous InGaZnO₄ is 21% under measured ones, and DD-PBE0's and HISS's are 8 to 9% over."], "members": [{"member": "In:Ga:Zn = 2:0:1, cooled at 30 K/ps", "note": "Over 15 of 16 sites, with a standard error of about 0.08. Hops were searched at 15 sites, which lets a form settle lower.", "HSE06, relaxed": -0.24}, {"member": "In:Ga:Zn = 2:1:1, cooled at 10 K/ps", "note": "Over 15 of 16 sites, with a standard error of about 0.07. Hops were searched at 16 sites, which lets a form settle lower.", "HSE06, relaxed": -0.51}, {"member": "In:Ga:Zn = 2:3:1, cooled at 10 K/ps", "note": "Over 14 of 16 sites, with a standard error of about 0.09. Hops were searched at 16 sites, which lets a form settle lower.", "HSE06, relaxed": -0.76}]}, {"quantity": "the mean over sites of the level (−1/−2) from the conduction edge, in eV", "methods_and_checks": ["Plane-wave PAW DFT in our DFT code, in periodic amorphous cells of about 72 metal atoms that a learned potential quenched and r²SCAN relaxed. r²SCAN found the structures, and the hybrids are single points there. DD-PBE0 has 1/ε∞ of exact exchange, and HISS is a double range-separated hybrid. Each site is an O that was chosen at random, apart from its cell's others. \"HSE06, relaxed\" is no single point, but has each structure converged again in HSE06. At each charge DFT relaxed starting structures about the site. Where a first round of those gave a form of the wanted sort, with an even number of electrons, a learned potential proposed more. The lowest form of that sort was taken, which needn't be the lowest in the cell. Where hops were searched, it then settled, step by step, into any lower minimum that it reaches with its charge kept, either over less than 0.2 eV or, if that minimum is no hop away, by a way no higher than its lowest hop. The film wasn't annealed about it. At −2 the added O is an oxide ion like the rest, and is taken to be the one that is left over when all O are matched to the perfect film's sites by the least movement. At 0 two O are bonded, as a peroxide. The first starts lay within about 3.5 Å of the chosen O, and were followed wherever they relaxed to. The charge −1, which has one hole within 4.2 Å of the added O, was searched from their forms. A single hole counts as trapped if two atoms have at least 0.45 of its spin in r²SCAN, by Hirshfeld's moments. r²SCAN tends to spread a hole, and to distort the film too little about it. It may find none where a hybrid would, and the hybrids' single points may bind one too weakly. That, or a missed form, would make the correlation energy U too low. So a hole was also relaxed in HSE06 directly, with the metals pushed back from one O near the defect, and the spin set there. It began from r²SCAN's lowest minimum, or from the form with no hole, and r²SCAN's starts may include its result. In \"HSE06, relaxed\", levels and comparisons between sites take the lower of the two forms, unless that hole went over 4.2 Å away. Where it's over 0.1 eV the lower, those comparisons leave out the other methods' values that involve this charge, as a film's means always do. They leave out those values in every method where HSE06's hole didn't stay at the defect, and r²SCAN's lies over 0.2 eV above one that spread or went elsewhere. A formation energy has the Fermi level at the same method's conduction edge, counts O from ½O₂ at rest, and has Kumagai and Oba's correction for a charge's images. A level (q/q′) is the Fermi level at which those charges' lowest forms tie. Unless they say otherwise, levels are counted from the same method's conduction edge in the perfect cell, with its atoms at rest, so a positive one is in the band. The valence edge is that cell's highest filled level, and a level under it means that the holes would rather be in the band. Two charges' forms may lie at different places, and what is calculated from both then includes the energy of that move. A site that has no such form, as one that traps nothing, has no value. Two sites that lead to one form count once. The methods share their sites, so they can agree on a difference that is only the sites' scatter. At 30 sites of ten such defects in three compositions, r²SCAN's search was repeated with up to twice the starts and other random shakes. Of their 55 forms, 51 kept their energy within 0.05 eV. The other four differed by 0.3 to 0.5 eV (20 to 35% of r²SCAN's mean gap), two each way, so a search can miss a lower form. In cells four times as large, relaxed again in r²SCAN at the lower cutoff and with no new search, 55 formation energies moved by 0.13 eV, and 39 levels by 0.12 (root mean squares; both about 9% of that gap). Those of charged added O, of two holes and of two trapped electrons moved by up to 0.5. At the same structures, 16 r²SCAN levels differed in VASP by 0.04 eV, and 47 formation energies by 0.08 (root mean squares; 3 and 6% of that gap). From each method's conduction edge, 27 two-electron levels of added O, and of N, F or Cl in an O's place, lay on average 0.60 eV higher in r²SCAN than in the RPA with G₀W₀'s edge, and 0.42 higher in HSE06 (20 and 14% of G₀W₀'s gap). DD-PBE0's and HISS's differed from the RPA's by 2 and 4% of it (root mean squares). No energy or level of this defect in an amorphous film was compared with a measurement, so those and their trends with composition are unchecked. We found no sound measured energy of a peroxide of In, Ga or Zn. In crystals, the enthalpies of making Li₂O₂, SrO₂ and BaO₂ from their metals' oxides and O₂ were compared with measured ones, at 298 K and with r²SCAN's harmonic modes. HSE06's were too high by 0.29 eV for each added O (a root mean square; 49% of their size), which misses our bar of 0.2 eV, DD-PBE0's by 49%, HISS's by 41% and r²SCAN's by 27%. HSE06's changes between metals were off by 17% of the measured changes, within our bar of 50%. HSE06's gap of amorphous InGaZnO₄ is 21% under measured ones, and DD-PBE0's and HISS's are 8 to 9% over."], "members": [{"member": "In:Ga:Zn = 2:0:1, cooled at 30 K/ps", "note": "Over 12 of 16 sites, with a standard error of about 0.06. Hops were searched at 15 sites, which lets a form settle lower.", "HSE06, relaxed": -1.04}, {"member": "In:Ga:Zn = 2:1:1, cooled at 10 K/ps", "note": "Over 13 of 16 sites, with a standard error of about 0.07. Hops were searched at 16 sites, which lets a form settle lower.", "HSE06, relaxed": -1.32}, {"member": "In:Ga:Zn = 2:3:1, cooled at 10 K/ps", "note": "Over 16 of 16 sites, with a standard error of about 0.07. Hops were searched at 16 sites, which lets a form settle lower.", "HSE06, relaxed": -1.55}]}, {"quantity": "the mean over sites of the level (0/−2) over the valence edge, in eV", "methods_and_checks": ["Plane-wave PAW DFT in our DFT code, in periodic amorphous cells of about 72 metal atoms that a learned potential quenched and r²SCAN relaxed. r²SCAN found the structures, and the hybrids are single points there. DD-PBE0 has 1/ε∞ of exact exchange, and HISS is a double range-separated hybrid. Each site is an O that was chosen at random, apart from its cell's others. \"HSE06, relaxed\" is no single point, but has each structure converged again in HSE06. At each charge DFT relaxed starting structures about the site. Where a first round of those gave a form of the wanted sort, with an even number of electrons, a learned potential proposed more. The lowest form of that sort was taken, which needn't be the lowest in the cell. Where hops were searched, it then settled, step by step, into any lower minimum that it reaches with its charge kept, either over less than 0.2 eV or, if that minimum is no hop away, by a way no higher than its lowest hop. The film wasn't annealed about it. At −2 the added O is an oxide ion like the rest, and is taken to be the one that is left over when all O are matched to the perfect film's sites by the least movement. At 0 two O are bonded, as a peroxide. The first starts lay within about 3.5 Å of the chosen O, and were followed wherever they relaxed to. The charge −1, which has one hole within 4.2 Å of the added O, was searched from their forms. A single hole counts as trapped if two atoms have at least 0.45 of its spin in r²SCAN, by Hirshfeld's moments. r²SCAN tends to spread a hole, and to distort the film too little about it. It may find none where a hybrid would, and the hybrids' single points may bind one too weakly. That, or a missed form, would make the correlation energy U too low. So a hole was also relaxed in HSE06 directly, with the metals pushed back from one O near the defect, and the spin set there. It began from r²SCAN's lowest minimum, or from the form with no hole, and r²SCAN's starts may include its result. In \"HSE06, relaxed\", levels and comparisons between sites take the lower of the two forms, unless that hole went over 4.2 Å away. Where it's over 0.1 eV the lower, those comparisons leave out the other methods' values that involve this charge, as a film's means always do. They leave out those values in every method where HSE06's hole didn't stay at the defect, and r²SCAN's lies over 0.2 eV above one that spread or went elsewhere. A formation energy has the Fermi level at the same method's conduction edge, counts O from ½O₂ at rest, and has Kumagai and Oba's correction for a charge's images. A level (q/q′) is the Fermi level at which those charges' lowest forms tie. Unless they say otherwise, levels are counted from the same method's conduction edge in the perfect cell, with its atoms at rest, so a positive one is in the band. The valence edge is that cell's highest filled level, and a level under it means that the holes would rather be in the band. Two charges' forms may lie at different places, and what is calculated from both then includes the energy of that move. A site that has no such form, as one that traps nothing, has no value. Two sites that lead to one form count once. The methods share their sites, so they can agree on a difference that is only the sites' scatter. At 30 sites of ten such defects in three compositions, r²SCAN's search was repeated with up to twice the starts and other random shakes. Of their 55 forms, 51 kept their energy within 0.05 eV. The other four differed by 0.3 to 0.5 eV (20 to 35% of r²SCAN's mean gap), two each way, so a search can miss a lower form. In cells four times as large, relaxed again in r²SCAN at the lower cutoff and with no new search, 55 formation energies moved by 0.13 eV, and 39 levels by 0.12 (root mean squares; both about 9% of that gap). Those of charged added O, of two holes and of two trapped electrons moved by up to 0.5. At the same structures, 16 r²SCAN levels differed in VASP by 0.04 eV, and 47 formation energies by 0.08 (root mean squares; 3 and 6% of that gap). From each method's conduction edge, 27 two-electron levels of added O, and of N, F or Cl in an O's place, lay on average 0.60 eV higher in r²SCAN than in the RPA with G₀W₀'s edge, and 0.42 higher in HSE06 (20 and 14% of G₀W₀'s gap). DD-PBE0's and HISS's differed from the RPA's by 2 and 4% of it (root mean squares). No energy or level of this defect in an amorphous film was compared with a measurement, so those and their trends with composition are unchecked. We found no sound measured energy of a peroxide of In, Ga or Zn. In crystals, the enthalpies of making Li₂O₂, SrO₂ and BaO₂ from their metals' oxides and O₂ were compared with measured ones, at 298 K and with r²SCAN's harmonic modes. HSE06's were too high by 0.29 eV for each added O (a root mean square; 49% of their size), which misses our bar of 0.2 eV, DD-PBE0's by 49%, HISS's by 41% and r²SCAN's by 27%. HSE06's changes between metals were off by 17% of the measured changes, within our bar of 50%. HSE06's gap of amorphous InGaZnO₄ is 21% under measured ones, and DD-PBE0's and HISS's are 8 to 9% over."], "members": [{"member": "In:Ga:Zn = 2:0:1, cooled at 30 K/ps", "note": "Over 14 of 16 sites, with a standard error of about 0.04. Hops were searched at 15 sites, which lets a form settle lower.", "r²SCAN": 0.38, "HSE06": 1.31, "DD-PBE0": 1.67, "HISS": 1.78, "HSE06, relaxed": 1.35}, {"member": "In:Ga:Zn = 2:1:1, cooled at 10 K/ps", "note": "Over 15 of 16 sites, with a standard error of about 0.05. Hops were searched at 16 sites, which lets a form settle lower.", "r²SCAN": 0.52, "HSE06": 1.45, "DD-PBE0": 1.94, "HISS": 1.95, "HSE06, relaxed": 1.49}, {"member": "In:Ga:Zn = 2:3:1, cooled at 10 K/ps", "note": "Over 14 of 16 sites, with a standard error of about 0.06. Hops were searched at 16 sites, which lets a form settle lower.", "r²SCAN": 0.58, "HSE06": 1.54, "DD-PBE0": 2.12, "HISS": 2.07, "HSE06, relaxed": 1.57}], "agreement": {"margin": 0.08, "all methods": {"on_each_member's_sign": {"agree": 3, "disagree": 0}, "on_each_pair's_order": {"agree": 2, "disagree": 0, "too_close_to_tell": 1}}, "HSE06 against r²SCAN": {"on_each_member's_sign": {"agree": 3, "disagree": 0}, "on_each_pair's_order": {"agree": 2, "disagree": 0, "too_close_to_tell": 1}, "mean_difference": 0.94, "mean_absolute_difference_as_percent_of_the_mean_size": 190.5, "mean_absolute_difference_in_changes_between_members_as_percent_of_their_mean_size": 15.0}, "DD-PBE0 against r²SCAN": {"on_each_member's_sign": {"agree": 3, "disagree": 0}, "on_each_pair's_order": {"agree": 2, "disagree": 0, "too_close_to_tell": 1}, "mean_difference": 1.42, "mean_absolute_difference_as_percent_of_the_mean_size": 287.2, "mean_absolute_difference_in_changes_between_members_as_percent_of_their_mean_size": 125.0}, "HISS against r²SCAN": {"on_each_member's_sign": {"agree": 3, "disagree": 0}, "on_each_pair's_order": {"agree": 2, "disagree": 0, "too_close_to_tell": 1}, "mean_difference": 1.44, "mean_absolute_difference_as_percent_of_the_mean_size": 291.9, "mean_absolute_difference_in_changes_between_members_as_percent_of_their_mean_size": 45.0}, "HSE06, relaxed against r²SCAN": {"on_each_member's_sign": {"agree": 3, "disagree": 0}, "on_each_pair's_order": {"agree": 2, "disagree": 0, "too_close_to_tell": 1}, "mean_difference": 0.977, "mean_absolute_difference_as_percent_of_the_mean_size": 198.0, "mean_absolute_difference_in_changes_between_members_as_percent_of_their_mean_size": 10.0}}}, {"quantity": "the mean over sites of the level (0/−1) over the valence edge, in eV", "methods_and_checks": ["Plane-wave PAW DFT in our DFT code, in periodic amorphous cells of about 72 metal atoms that a learned potential quenched and r²SCAN relaxed. r²SCAN found the structures, and the hybrids are single points there. DD-PBE0 has 1/ε∞ of exact exchange, and HISS is a double range-separated hybrid. Each site is an O that was chosen at random, apart from its cell's others. \"HSE06, relaxed\" is no single point, but has each structure converged again in HSE06. At each charge DFT relaxed starting structures about the site. Where a first round of those gave a form of the wanted sort, with an even number of electrons, a learned potential proposed more. The lowest form of that sort was taken, which needn't be the lowest in the cell. Where hops were searched, it then settled, step by step, into any lower minimum that it reaches with its charge kept, either over less than 0.2 eV or, if that minimum is no hop away, by a way no higher than its lowest hop. The film wasn't annealed about it. At −2 the added O is an oxide ion like the rest, and is taken to be the one that is left over when all O are matched to the perfect film's sites by the least movement. At 0 two O are bonded, as a peroxide. The first starts lay within about 3.5 Å of the chosen O, and were followed wherever they relaxed to. The charge −1, which has one hole within 4.2 Å of the added O, was searched from their forms. A single hole counts as trapped if two atoms have at least 0.45 of its spin in r²SCAN, by Hirshfeld's moments. r²SCAN tends to spread a hole, and to distort the film too little about it. It may find none where a hybrid would, and the hybrids' single points may bind one too weakly. That, or a missed form, would make the correlation energy U too low. So a hole was also relaxed in HSE06 directly, with the metals pushed back from one O near the defect, and the spin set there. It began from r²SCAN's lowest minimum, or from the form with no hole, and r²SCAN's starts may include its result. In \"HSE06, relaxed\", levels and comparisons between sites take the lower of the two forms, unless that hole went over 4.2 Å away. Where it's over 0.1 eV the lower, those comparisons leave out the other methods' values that involve this charge, as a film's means always do. They leave out those values in every method where HSE06's hole didn't stay at the defect, and r²SCAN's lies over 0.2 eV above one that spread or went elsewhere. A formation energy has the Fermi level at the same method's conduction edge, counts O from ½O₂ at rest, and has Kumagai and Oba's correction for a charge's images. A level (q/q′) is the Fermi level at which those charges' lowest forms tie. Unless they say otherwise, levels are counted from the same method's conduction edge in the perfect cell, with its atoms at rest, so a positive one is in the band. The valence edge is that cell's highest filled level, and a level under it means that the holes would rather be in the band. Two charges' forms may lie at different places, and what is calculated from both then includes the energy of that move. A site that has no such form, as one that traps nothing, has no value. Two sites that lead to one form count once. The methods share their sites, so they can agree on a difference that is only the sites' scatter. At 30 sites of ten such defects in three compositions, r²SCAN's search was repeated with up to twice the starts and other random shakes. Of their 55 forms, 51 kept their energy within 0.05 eV. The other four differed by 0.3 to 0.5 eV (20 to 35% of r²SCAN's mean gap), two each way, so a search can miss a lower form. In cells four times as large, relaxed again in r²SCAN at the lower cutoff and with no new search, 55 formation energies moved by 0.13 eV, and 39 levels by 0.12 (root mean squares; both about 9% of that gap). Those of charged added O, of two holes and of two trapped electrons moved by up to 0.5. At the same structures, 16 r²SCAN levels differed in VASP by 0.04 eV, and 47 formation energies by 0.08 (root mean squares; 3 and 6% of that gap). From each method's conduction edge, 27 two-electron levels of added O, and of N, F or Cl in an O's place, lay on average 0.60 eV higher in r²SCAN than in the RPA with G₀W₀'s edge, and 0.42 higher in HSE06 (20 and 14% of G₀W₀'s gap). DD-PBE0's and HISS's differed from the RPA's by 2 and 4% of it (root mean squares). No energy or level of this defect in an amorphous film was compared with a measurement, so those and their trends with composition are unchecked. We found no sound measured energy of a peroxide of In, Ga or Zn. In crystals, the enthalpies of making Li₂O₂, SrO₂ and BaO₂ from their metals' oxides and O₂ were compared with measured ones, at 298 K and with r²SCAN's harmonic modes. HSE06's were too high by 0.29 eV for each added O (a root mean square; 49% of their size), which misses our bar of 0.2 eV, DD-PBE0's by 49%, HISS's by 41% and r²SCAN's by 27%. HSE06's changes between metals were off by 17% of the measured changes, within our bar of 50%. HSE06's gap of amorphous InGaZnO₄ is 21% under measured ones, and DD-PBE0's and HISS's are 8 to 9% over."], "members": [{"member": "In:Ga:Zn = 2:0:1, cooled at 30 K/ps", "note": "Over 15 of 16 sites, with a standard error of about 0.07. Hops were searched at 15 sites, which lets a form settle lower.", "HSE06, relaxed": 1.75}, {"member": "In:Ga:Zn = 2:1:1, cooled at 10 K/ps", "note": "Over 15 of 16 sites, with a standard error of about 0.07. Hops were searched at 16 sites, which lets a form settle lower.", "HSE06, relaxed": 1.89}, {"member": "In:Ga:Zn = 2:3:1, cooled at 10 K/ps", "note": "Over 14 of 16 sites, with a standard error of about 0.09. Hops were searched at 16 sites, which lets a form settle lower.", "HSE06, relaxed": 1.97}]}, {"quantity": "the mean over sites of the level (−1/−2) over the valence edge, in eV", "methods_and_checks": ["Plane-wave PAW DFT in our DFT code, in periodic amorphous cells of about 72 metal atoms that a learned potential quenched and r²SCAN relaxed. r²SCAN found the structures, and the hybrids are single points there. DD-PBE0 has 1/ε∞ of exact exchange, and HISS is a double range-separated hybrid. Each site is an O that was chosen at random, apart from its cell's others. \"HSE06, relaxed\" is no single point, but has each structure converged again in HSE06. At each charge DFT relaxed starting structures about the site. Where a first round of those gave a form of the wanted sort, with an even number of electrons, a learned potential proposed more. The lowest form of that sort was taken, which needn't be the lowest in the cell. Where hops were searched, it then settled, step by step, into any lower minimum that it reaches with its charge kept, either over less than 0.2 eV or, if that minimum is no hop away, by a way no higher than its lowest hop. The film wasn't annealed about it. At −2 the added O is an oxide ion like the rest, and is taken to be the one that is left over when all O are matched to the perfect film's sites by the least movement. At 0 two O are bonded, as a peroxide. The first starts lay within about 3.5 Å of the chosen O, and were followed wherever they relaxed to. The charge −1, which has one hole within 4.2 Å of the added O, was searched from their forms. A single hole counts as trapped if two atoms have at least 0.45 of its spin in r²SCAN, by Hirshfeld's moments. r²SCAN tends to spread a hole, and to distort the film too little about it. It may find none where a hybrid would, and the hybrids' single points may bind one too weakly. That, or a missed form, would make the correlation energy U too low. So a hole was also relaxed in HSE06 directly, with the metals pushed back from one O near the defect, and the spin set there. It began from r²SCAN's lowest minimum, or from the form with no hole, and r²SCAN's starts may include its result. In \"HSE06, relaxed\", levels and comparisons between sites take the lower of the two forms, unless that hole went over 4.2 Å away. Where it's over 0.1 eV the lower, those comparisons leave out the other methods' values that involve this charge, as a film's means always do. They leave out those values in every method where HSE06's hole didn't stay at the defect, and r²SCAN's lies over 0.2 eV above one that spread or went elsewhere. A formation energy has the Fermi level at the same method's conduction edge, counts O from ½O₂ at rest, and has Kumagai and Oba's correction for a charge's images. A level (q/q′) is the Fermi level at which those charges' lowest forms tie. Unless they say otherwise, levels are counted from the same method's conduction edge in the perfect cell, with its atoms at rest, so a positive one is in the band. The valence edge is that cell's highest filled level, and a level under it means that the holes would rather be in the band. Two charges' forms may lie at different places, and what is calculated from both then includes the energy of that move. A site that has no such form, as one that traps nothing, has no value. Two sites that lead to one form count once. The methods share their sites, so they can agree on a difference that is only the sites' scatter. At 30 sites of ten such defects in three compositions, r²SCAN's search was repeated with up to twice the starts and other random shakes. Of their 55 forms, 51 kept their energy within 0.05 eV. The other four differed by 0.3 to 0.5 eV (20 to 35% of r²SCAN's mean gap), two each way, so a search can miss a lower form. In cells four times as large, relaxed again in r²SCAN at the lower cutoff and with no new search, 55 formation energies moved by 0.13 eV, and 39 levels by 0.12 (root mean squares; both about 9% of that gap). Those of charged added O, of two holes and of two trapped electrons moved by up to 0.5. At the same structures, 16 r²SCAN levels differed in VASP by 0.04 eV, and 47 formation energies by 0.08 (root mean squares; 3 and 6% of that gap). From each method's conduction edge, 27 two-electron levels of added O, and of N, F or Cl in an O's place, lay on average 0.60 eV higher in r²SCAN than in the RPA with G₀W₀'s edge, and 0.42 higher in HSE06 (20 and 14% of G₀W₀'s gap). DD-PBE0's and HISS's differed from the RPA's by 2 and 4% of it (root mean squares). No energy or level of this defect in an amorphous film was compared with a measurement, so those and their trends with composition are unchecked. We found no sound measured energy of a peroxide of In, Ga or Zn. In crystals, the enthalpies of making Li₂O₂, SrO₂ and BaO₂ from their metals' oxides and O₂ were compared with measured ones, at 298 K and with r²SCAN's harmonic modes. HSE06's were too high by 0.29 eV for each added O (a root mean square; 49% of their size), which misses our bar of 0.2 eV, DD-PBE0's by 49%, HISS's by 41% and r²SCAN's by 27%. HSE06's changes between metals were off by 17% of the measured changes, within our bar of 50%. HSE06's gap of amorphous InGaZnO₄ is 21% under measured ones, and DD-PBE0's and HISS's are 8 to 9% over."], "members": [{"member": "In:Ga:Zn = 2:0:1, cooled at 30 K/ps", "note": "Over 12 of 16 sites, with a standard error of about 0.06. Hops were searched at 15 sites, which lets a form settle lower.", "HSE06, relaxed": 0.96}, {"member": "In:Ga:Zn = 2:1:1, cooled at 10 K/ps", "note": "Over 13 of 16 sites, with a standard error of about 0.07. Hops were searched at 16 sites, which lets a form settle lower.", "HSE06, relaxed": 1.07}, {"member": "In:Ga:Zn = 2:3:1, cooled at 10 K/ps", "note": "Over 16 of 16 sites, with a standard error of about 0.07. Hops were searched at 16 sites, which lets a form settle lower.", "HSE06, relaxed": 1.17}]}, {"quantity": "the mean over sites of the correlation energy U, which is the second electron's level less the first's, in eV", "methods_and_checks": ["Plane-wave PAW DFT in our DFT code, in periodic amorphous cells of about 72 metal atoms that a learned potential quenched and r²SCAN relaxed. r²SCAN found the structures, and the hybrids are single points there. DD-PBE0 has 1/ε∞ of exact exchange, and HISS is a double range-separated hybrid. Each site is an O that was chosen at random, apart from its cell's others. \"HSE06, relaxed\" is no single point, but has each structure converged again in HSE06. At each charge DFT relaxed starting structures about the site. Where a first round of those gave a form of the wanted sort, with an even number of electrons, a learned potential proposed more. The lowest form of that sort was taken, which needn't be the lowest in the cell. Where hops were searched, it then settled, step by step, into any lower minimum that it reaches with its charge kept, either over less than 0.2 eV or, if that minimum is no hop away, by a way no higher than its lowest hop. The film wasn't annealed about it. At −2 the added O is an oxide ion like the rest, and is taken to be the one that is left over when all O are matched to the perfect film's sites by the least movement. At 0 two O are bonded, as a peroxide. The first starts lay within about 3.5 Å of the chosen O, and were followed wherever they relaxed to. The charge −1, which has one hole within 4.2 Å of the added O, was searched from their forms. A single hole counts as trapped if two atoms have at least 0.45 of its spin in r²SCAN, by Hirshfeld's moments. r²SCAN tends to spread a hole, and to distort the film too little about it. It may find none where a hybrid would, and the hybrids' single points may bind one too weakly. That, or a missed form, would make the correlation energy U too low. So a hole was also relaxed in HSE06 directly, with the metals pushed back from one O near the defect, and the spin set there. It began from r²SCAN's lowest minimum, or from the form with no hole, and r²SCAN's starts may include its result. In \"HSE06, relaxed\", levels and comparisons between sites take the lower of the two forms, unless that hole went over 4.2 Å away. Where it's over 0.1 eV the lower, those comparisons leave out the other methods' values that involve this charge, as a film's means always do. They leave out those values in every method where HSE06's hole didn't stay at the defect, and r²SCAN's lies over 0.2 eV above one that spread or went elsewhere. A formation energy has the Fermi level at the same method's conduction edge, counts O from ½O₂ at rest, and has Kumagai and Oba's correction for a charge's images. A level (q/q′) is the Fermi level at which those charges' lowest forms tie. Unless they say otherwise, levels are counted from the same method's conduction edge in the perfect cell, with its atoms at rest, so a positive one is in the band. The valence edge is that cell's highest filled level, and a level under it means that the holes would rather be in the band. Two charges' forms may lie at different places, and what is calculated from both then includes the energy of that move. A site that has no such form, as one that traps nothing, has no value. Two sites that lead to one form count once. The methods share their sites, so they can agree on a difference that is only the sites' scatter. At 30 sites of ten such defects in three compositions, r²SCAN's search was repeated with up to twice the starts and other random shakes. Of their 55 forms, 51 kept their energy within 0.05 eV. The other four differed by 0.3 to 0.5 eV (20 to 35% of r²SCAN's mean gap), two each way, so a search can miss a lower form. In cells four times as large, relaxed again in r²SCAN at the lower cutoff and with no new search, 55 formation energies moved by 0.13 eV, and 39 levels by 0.12 (root mean squares; both about 9% of that gap). Those of charged added O, of two holes and of two trapped electrons moved by up to 0.5. At the same structures, 16 r²SCAN levels differed in VASP by 0.04 eV, and 47 formation energies by 0.08 (root mean squares; 3 and 6% of that gap). From each method's conduction edge, 27 two-electron levels of added O, and of N, F or Cl in an O's place, lay on average 0.60 eV higher in r²SCAN than in the RPA with G₀W₀'s edge, and 0.42 higher in HSE06 (20 and 14% of G₀W₀'s gap). DD-PBE0's and HISS's differed from the RPA's by 2 and 4% of it (root mean squares). No energy or level of this defect in an amorphous film was compared with a measurement, so those and their trends with composition are unchecked. We found no sound measured energy of a peroxide of In, Ga or Zn. In crystals, the enthalpies of making Li₂O₂, SrO₂ and BaO₂ from their metals' oxides and O₂ were compared with measured ones, at 298 K and with r²SCAN's harmonic modes. HSE06's were too high by 0.29 eV for each added O (a root mean square; 49% of their size), which misses our bar of 0.2 eV, DD-PBE0's by 49%, HISS's by 41% and r²SCAN's by 27%. HSE06's changes between metals were off by 17% of the measured changes, within our bar of 50%. HSE06's gap of amorphous InGaZnO₄ is 21% under measured ones, and DD-PBE0's and HISS's are 8 to 9% over."], "members": [{"member": "In:Ga:Zn = 2:0:1, cooled at 30 K/ps", "note": "Over 14 of 16 sites, with a standard error of about 0.10. Hops were searched at 15 sites, which lets a form settle lower.", "HSE06, relaxed": -0.8}, {"member": "In:Ga:Zn = 2:1:1, cooled at 10 K/ps", "note": "Over 14 of 16 sites, with a standard error of about 0.07. Hops were searched at 16 sites, which lets a form settle lower.", "HSE06, relaxed": -0.86}, {"member": "In:Ga:Zn = 2:3:1, cooled at 10 K/ps", "note": "Over 14 of 16 sites, with a standard error of about 0.12. Hops were searched at 16 sites, which lets a form settle lower.", "HSE06, relaxed": -0.81}]}, {"quantity": "the mean over sites of the formation energy at charge 0, in eV", "methods_and_checks": ["Plane-wave PAW DFT in our DFT code, in periodic amorphous cells of about 72 metal atoms that a learned potential quenched and r²SCAN relaxed. r²SCAN found the structures, and the hybrids are single points there. DD-PBE0 has 1/ε∞ of exact exchange, and HISS is a double range-separated hybrid. Each site is an O that was chosen at random, apart from its cell's others. \"HSE06, relaxed\" is no single point, but has each structure converged again in HSE06. At each charge DFT relaxed starting structures about the site. Where a first round of those gave a form of the wanted sort, with an even number of electrons, a learned potential proposed more. The lowest form of that sort was taken, which needn't be the lowest in the cell. Where hops were searched, it then settled, step by step, into any lower minimum that it reaches with its charge kept, either over less than 0.2 eV or, if that minimum is no hop away, by a way no higher than its lowest hop. The film wasn't annealed about it. At −2 the added O is an oxide ion like the rest, and is taken to be the one that is left over when all O are matched to the perfect film's sites by the least movement. At 0 two O are bonded, as a peroxide. The first starts lay within about 3.5 Å of the chosen O, and were followed wherever they relaxed to. The charge −1, which has one hole within 4.2 Å of the added O, was searched from their forms. A single hole counts as trapped if two atoms have at least 0.45 of its spin in r²SCAN, by Hirshfeld's moments. r²SCAN tends to spread a hole, and to distort the film too little about it. It may find none where a hybrid would, and the hybrids' single points may bind one too weakly. That, or a missed form, would make the correlation energy U too low. So a hole was also relaxed in HSE06 directly, with the metals pushed back from one O near the defect, and the spin set there. It began from r²SCAN's lowest minimum, or from the form with no hole, and r²SCAN's starts may include its result. In \"HSE06, relaxed\", levels and comparisons between sites take the lower of the two forms, unless that hole went over 4.2 Å away. Where it's over 0.1 eV the lower, those comparisons leave out the other methods' values that involve this charge, as a film's means always do. They leave out those values in every method where HSE06's hole didn't stay at the defect, and r²SCAN's lies over 0.2 eV above one that spread or went elsewhere. A formation energy has the Fermi level at the same method's conduction edge, counts O from ½O₂ at rest, and has Kumagai and Oba's correction for a charge's images. A level (q/q′) is the Fermi level at which those charges' lowest forms tie. Unless they say otherwise, levels are counted from the same method's conduction edge in the perfect cell, with its atoms at rest, so a positive one is in the band. The valence edge is that cell's highest filled level, and a level under it means that the holes would rather be in the band. Two charges' forms may lie at different places, and what is calculated from both then includes the energy of that move. A site that has no such form, as one that traps nothing, has no value. Two sites that lead to one form count once. The methods share their sites, so they can agree on a difference that is only the sites' scatter. At 30 sites of ten such defects in three compositions, r²SCAN's search was repeated with up to twice the starts and other random shakes. Of their 55 forms, 51 kept their energy within 0.05 eV. The other four differed by 0.3 to 0.5 eV (20 to 35% of r²SCAN's mean gap), two each way, so a search can miss a lower form. In cells four times as large, relaxed again in r²SCAN at the lower cutoff and with no new search, 55 formation energies moved by 0.13 eV, and 39 levels by 0.12 (root mean squares; both about 9% of that gap). Those of charged added O, of two holes and of two trapped electrons moved by up to 0.5. At the same structures, 16 r²SCAN levels differed in VASP by 0.04 eV, and 47 formation energies by 0.08 (root mean squares; 3 and 6% of that gap). From each method's conduction edge, 27 two-electron levels of added O, and of N, F or Cl in an O's place, lay on average 0.60 eV higher in r²SCAN than in the RPA with G₀W₀'s edge, and 0.42 higher in HSE06 (20 and 14% of G₀W₀'s gap). DD-PBE0's and HISS's differed from the RPA's by 2 and 4% of it (root mean squares). No energy or level of this defect in an amorphous film was compared with a measurement, so those and their trends with composition are unchecked. We found no sound measured energy of a peroxide of In, Ga or Zn. In crystals, the enthalpies of making Li₂O₂, SrO₂ and BaO₂ from their metals' oxides and O₂ were compared with measured ones, at 298 K and with r²SCAN's harmonic modes. HSE06's were too high by 0.29 eV for each added O (a root mean square; 49% of their size), which misses our bar of 0.2 eV, DD-PBE0's by 49%, HISS's by 41% and r²SCAN's by 27%. HSE06's changes between metals were off by 17% of the measured changes, within our bar of 50%. HSE06's gap of amorphous InGaZnO₄ is 21% under measured ones, and DD-PBE0's and HISS's are 8 to 9% over."], "members": [{"member": "In:Ga:Zn = 2:0:1, cooled at 30 K/ps", "note": "Over 15 of 16 sites, with a standard error of about 0.05. Hops were searched at 15 sites, which lets a form settle lower.", "r²SCAN": 0.61, "HSE06": 0.76, "DD-PBE0": 0.75, "HISS": 0.61, "HSE06, relaxed": 0.77}, {"member": "In:Ga:Zn = 2:1:1, cooled at 10 K/ps", "note": "Over 16 of 16 sites, with a standard error of about 0.04. Hops were searched at 16 sites, which lets a form settle lower.", "r²SCAN": 0.7, "HSE06": 0.91, "DD-PBE0": 0.9, "HISS": 0.85, "HSE06, relaxed": 0.91}, {"member": "In:Ga:Zn = 2:3:1, cooled at 10 K/ps", "note": "Over 14 of 16 sites, with a standard error of about 0.06. Hops were searched at 16 sites, which lets a form settle lower.", "r²SCAN": 0.76, "HSE06": 0.98, "DD-PBE0": 0.97, "HISS": 0.93, "HSE06, relaxed": 0.97}], "agreement": {"margin": 0.09, "all methods": {"on_each_member's_sign": {"agree": 3, "disagree": 0}, "on_each_pair's_order": {"agree": 1, "disagree": 0, "too_close_to_tell": 2}}, "HSE06 against r²SCAN": {"on_each_member's_sign": {"agree": 3, "disagree": 0}, "on_each_pair's_order": {"agree": 1, "disagree": 0, "too_close_to_tell": 2}, "mean_difference": 0.193, "mean_absolute_difference_as_percent_of_the_mean_size": 28.0, "mean_absolute_difference_in_changes_between_members_as_percent_of_their_mean_size": 46.7}, "DD-PBE0 against r²SCAN": {"on_each_member's_sign": {"agree": 3, "disagree": 0}, "on_each_pair's_order": {"agree": 1, "disagree": 0, "too_close_to_tell": 2}, "mean_difference": 0.183, "mean_absolute_difference_as_percent_of_the_mean_size": 26.6, "mean_absolute_difference_in_changes_between_members_as_percent_of_their_mean_size": 46.7}, "HISS against r²SCAN": {"on_each_member's_sign": {"agree": 3, "disagree": 0}, "on_each_pair's_order": {"agree": 1, "disagree": 0, "too_close_to_tell": 2}, "mean_difference": 0.107, "mean_absolute_difference_as_percent_of_the_mean_size": 15.5, "mean_absolute_difference_in_changes_between_members_as_percent_of_their_mean_size": 113.3}, "HSE06, relaxed against r²SCAN": {"on_each_member's_sign": {"agree": 3, "disagree": 0}, "on_each_pair's_order": {"agree": 1, "disagree": 0, "too_close_to_tell": 2}, "mean_difference": 0.193, "mean_absolute_difference_as_percent_of_the_mean_size": 28.0, "mean_absolute_difference_in_changes_between_members_as_percent_of_their_mean_size": 33.3}}}, {"quantity": "the mean over sites of the formation energy at charge −1, in eV", "methods_and_checks": ["Plane-wave PAW DFT in our DFT code, in periodic amorphous cells of about 72 metal atoms that a learned potential quenched and r²SCAN relaxed. r²SCAN found the structures, and the hybrids are single points there. DD-PBE0 has 1/ε∞ of exact exchange, and HISS is a double range-separated hybrid. Each site is an O that was chosen at random, apart from its cell's others. \"HSE06, relaxed\" is no single point, but has each structure converged again in HSE06. At each charge DFT relaxed starting structures about the site. Where a first round of those gave a form of the wanted sort, with an even number of electrons, a learned potential proposed more. The lowest form of that sort was taken, which needn't be the lowest in the cell. Where hops were searched, it then settled, step by step, into any lower minimum that it reaches with its charge kept, either over less than 0.2 eV or, if that minimum is no hop away, by a way no higher than its lowest hop. The film wasn't annealed about it. At −2 the added O is an oxide ion like the rest, and is taken to be the one that is left over when all O are matched to the perfect film's sites by the least movement. At 0 two O are bonded, as a peroxide. The first starts lay within about 3.5 Å of the chosen O, and were followed wherever they relaxed to. The charge −1, which has one hole within 4.2 Å of the added O, was searched from their forms. A single hole counts as trapped if two atoms have at least 0.45 of its spin in r²SCAN, by Hirshfeld's moments. r²SCAN tends to spread a hole, and to distort the film too little about it. It may find none where a hybrid would, and the hybrids' single points may bind one too weakly. That, or a missed form, would make the correlation energy U too low. So a hole was also relaxed in HSE06 directly, with the metals pushed back from one O near the defect, and the spin set there. It began from r²SCAN's lowest minimum, or from the form with no hole, and r²SCAN's starts may include its result. In \"HSE06, relaxed\", levels and comparisons between sites take the lower of the two forms, unless that hole went over 4.2 Å away. Where it's over 0.1 eV the lower, those comparisons leave out the other methods' values that involve this charge, as a film's means always do. They leave out those values in every method where HSE06's hole didn't stay at the defect, and r²SCAN's lies over 0.2 eV above one that spread or went elsewhere. A formation energy has the Fermi level at the same method's conduction edge, counts O from ½O₂ at rest, and has Kumagai and Oba's correction for a charge's images. A level (q/q′) is the Fermi level at which those charges' lowest forms tie. Unless they say otherwise, levels are counted from the same method's conduction edge in the perfect cell, with its atoms at rest, so a positive one is in the band. The valence edge is that cell's highest filled level, and a level under it means that the holes would rather be in the band. Two charges' forms may lie at different places, and what is calculated from both then includes the energy of that move. A site that has no such form, as one that traps nothing, has no value. Two sites that lead to one form count once. The methods share their sites, so they can agree on a difference that is only the sites' scatter. At 30 sites of ten such defects in three compositions, r²SCAN's search was repeated with up to twice the starts and other random shakes. Of their 55 forms, 51 kept their energy within 0.05 eV. The other four differed by 0.3 to 0.5 eV (20 to 35% of r²SCAN's mean gap), two each way, so a search can miss a lower form. In cells four times as large, relaxed again in r²SCAN at the lower cutoff and with no new search, 55 formation energies moved by 0.13 eV, and 39 levels by 0.12 (root mean squares; both about 9% of that gap). Those of charged added O, of two holes and of two trapped electrons moved by up to 0.5. At the same structures, 16 r²SCAN levels differed in VASP by 0.04 eV, and 47 formation energies by 0.08 (root mean squares; 3 and 6% of that gap). From each method's conduction edge, 27 two-electron levels of added O, and of N, F or Cl in an O's place, lay on average 0.60 eV higher in r²SCAN than in the RPA with G₀W₀'s edge, and 0.42 higher in HSE06 (20 and 14% of G₀W₀'s gap). DD-PBE0's and HISS's differed from the RPA's by 2 and 4% of it (root mean squares). No energy or level of this defect in an amorphous film was compared with a measurement, so those and their trends with composition are unchecked. We found no sound measured energy of a peroxide of In, Ga or Zn. In crystals, the enthalpies of making Li₂O₂, SrO₂ and BaO₂ from their metals' oxides and O₂ were compared with measured ones, at 298 K and with r²SCAN's harmonic modes. HSE06's were too high by 0.29 eV for each added O (a root mean square; 49% of their size), which misses our bar of 0.2 eV, DD-PBE0's by 49%, HISS's by 41% and r²SCAN's by 27%. HSE06's changes between metals were off by 17% of the measured changes, within our bar of 50%. HSE06's gap of amorphous InGaZnO₄ is 21% under measured ones, and DD-PBE0's and HISS's are 8 to 9% over."], "members": [{"member": "In:Ga:Zn = 2:0:1, cooled at 30 K/ps", "note": "Over 13 of 16 sites, with a standard error of about 0.06. Hops were searched at 15 sites, which lets a form settle lower.", "HSE06, relaxed": 0.53}, {"member": "In:Ga:Zn = 2:1:1, cooled at 10 K/ps", "note": "Over 14 of 16 sites, with a standard error of about 0.06. Hops were searched at 16 sites, which lets a form settle lower.", "HSE06, relaxed": 0.37}, {"member": "In:Ga:Zn = 2:3:1, cooled at 10 K/ps", "note": "Over 16 of 16 sites, with a standard error of about 0.07. Hops were searched at 16 sites, which lets a form settle lower.", "HSE06, relaxed": 0.23}]}, {"quantity": "the mean over sites of the formation energy at charge −2, in eV", "methods_and_checks": ["Plane-wave PAW DFT in our DFT code, in periodic amorphous cells of about 72 metal atoms that a learned potential quenched and r²SCAN relaxed. r²SCAN found the structures, and the hybrids are single points there. DD-PBE0 has 1/ε∞ of exact exchange, and HISS is a double range-separated hybrid. Each site is an O that was chosen at random, apart from its cell's others. \"HSE06, relaxed\" is no single point, but has each structure converged again in HSE06. At each charge DFT relaxed starting structures about the site. Where a first round of those gave a form of the wanted sort, with an even number of electrons, a learned potential proposed more. The lowest form of that sort was taken, which needn't be the lowest in the cell. Where hops were searched, it then settled, step by step, into any lower minimum that it reaches with its charge kept, either over less than 0.2 eV or, if that minimum is no hop away, by a way no higher than its lowest hop. The film wasn't annealed about it. At −2 the added O is an oxide ion like the rest, and is taken to be the one that is left over when all O are matched to the perfect film's sites by the least movement. At 0 two O are bonded, as a peroxide. The first starts lay within about 3.5 Å of the chosen O, and were followed wherever they relaxed to. The charge −1, which has one hole within 4.2 Å of the added O, was searched from their forms. A single hole counts as trapped if two atoms have at least 0.45 of its spin in r²SCAN, by Hirshfeld's moments. r²SCAN tends to spread a hole, and to distort the film too little about it. It may find none where a hybrid would, and the hybrids' single points may bind one too weakly. That, or a missed form, would make the correlation energy U too low. So a hole was also relaxed in HSE06 directly, with the metals pushed back from one O near the defect, and the spin set there. It began from r²SCAN's lowest minimum, or from the form with no hole, and r²SCAN's starts may include its result. In \"HSE06, relaxed\", levels and comparisons between sites take the lower of the two forms, unless that hole went over 4.2 Å away. Where it's over 0.1 eV the lower, those comparisons leave out the other methods' values that involve this charge, as a film's means always do. They leave out those values in every method where HSE06's hole didn't stay at the defect, and r²SCAN's lies over 0.2 eV above one that spread or went elsewhere. A formation energy has the Fermi level at the same method's conduction edge, counts O from ½O₂ at rest, and has Kumagai and Oba's correction for a charge's images. A level (q/q′) is the Fermi level at which those charges' lowest forms tie. Unless they say otherwise, levels are counted from the same method's conduction edge in the perfect cell, with its atoms at rest, so a positive one is in the band. The valence edge is that cell's highest filled level, and a level under it means that the holes would rather be in the band. Two charges' forms may lie at different places, and what is calculated from both then includes the energy of that move. A site that has no such form, as one that traps nothing, has no value. Two sites that lead to one form count once. The methods share their sites, so they can agree on a difference that is only the sites' scatter. At 30 sites of ten such defects in three compositions, r²SCAN's search was repeated with up to twice the starts and other random shakes. Of their 55 forms, 51 kept their energy within 0.05 eV. The other four differed by 0.3 to 0.5 eV (20 to 35% of r²SCAN's mean gap), two each way, so a search can miss a lower form. In cells four times as large, relaxed again in r²SCAN at the lower cutoff and with no new search, 55 formation energies moved by 0.13 eV, and 39 levels by 0.12 (root mean squares; both about 9% of that gap). Those of charged added O, of two holes and of two trapped electrons moved by up to 0.5. At the same structures, 16 r²SCAN levels differed in VASP by 0.04 eV, and 47 formation energies by 0.08 (root mean squares; 3 and 6% of that gap). From each method's conduction edge, 27 two-electron levels of added O, and of N, F or Cl in an O's place, lay on average 0.60 eV higher in r²SCAN than in the RPA with G₀W₀'s edge, and 0.42 higher in HSE06 (20 and 14% of G₀W₀'s gap). DD-PBE0's and HISS's differed from the RPA's by 2 and 4% of it (root mean squares). No energy or level of this defect in an amorphous film was compared with a measurement, so those and their trends with composition are unchecked. We found no sound measured energy of a peroxide of In, Ga or Zn. In crystals, the enthalpies of making Li₂O₂, SrO₂ and BaO₂ from their metals' oxides and O₂ were compared with measured ones, at 298 K and with r²SCAN's harmonic modes. HSE06's were too high by 0.29 eV for each added O (a root mean square; 49% of their size), which misses our bar of 0.2 eV, DD-PBE0's by 49%, HISS's by 41% and r²SCAN's by 27%. HSE06's changes between metals were off by 17% of the measured changes, within our bar of 50%. HSE06's gap of amorphous InGaZnO₄ is 21% under measured ones, and DD-PBE0's and HISS's are 8 to 9% over."], "members": [{"member": "In:Ga:Zn = 2:0:1, cooled at 30 K/ps", "note": "Over 12 of 16 sites, with a standard error of about 0.08. Hops were searched at 15 sites, which lets a form settle lower.", "r²SCAN": -0.4, "HSE06": -0.45, "DD-PBE0": -1.04, "HISS": -1.42, "HSE06, relaxed": -0.52}, {"member": "In:Ga:Zn = 2:1:1, cooled at 10 K/ps", "note": "Over 13 of 16 sites, with a standard error of about 0.09. Hops were searched at 16 sites, which lets a form settle lower.", "r²SCAN": -0.77, "HSE06": -0.87, "DD-PBE0": -1.63, "HISS": -1.81, "HSE06, relaxed": -0.95}, {"member": "In:Ga:Zn = 2:3:1, cooled at 10 K/ps", "note": "Over 16 of 16 sites, with a standard error of about 0.09. Hops were searched at 16 sites, which lets a form settle lower.", "r²SCAN": -1.16, "HSE06": -1.25, "DD-PBE0": -2.12, "HISS": -2.14, "HSE06, relaxed": -1.32}], "agreement": {"margin": 0.13, "all methods": {"on_each_member's_sign": {"agree": 3, "disagree": 0}, "on_each_pair's_order": {"agree": 3, "disagree": 0}}, "HSE06 against r²SCAN": {"on_each_member's_sign": {"agree": 3, "disagree": 0}, "on_each_pair's_order": {"agree": 3, "disagree": 0}, "mean_difference": -0.08, "mean_absolute_difference_as_percent_of_the_mean_size": 10.3, "mean_absolute_difference_in_changes_between_members_as_percent_of_their_mean_size": 6.6}, "DD-PBE0 against r²SCAN": {"on_each_member's_sign": {"agree": 3, "disagree": 0}, "on_each_pair's_order": {"agree": 3, "disagree": 0}, "mean_difference": -0.82, "mean_absolute_difference_as_percent_of_the_mean_size": 105.6, "mean_absolute_difference_in_changes_between_members_as_percent_of_their_mean_size": 42.1}, "HISS against r²SCAN": {"on_each_member's_sign": {"agree": 3, "disagree": 0}, "on_each_pair's_order": {"agree": 3, "disagree": 0}, "mean_difference": -1.01, "mean_absolute_difference_as_percent_of_the_mean_size": 130.5, "mean_absolute_difference_in_changes_between_members_as_percent_of_their_mean_size": 7.9}, "HSE06, relaxed against r²SCAN": {"on_each_member's_sign": {"agree": 3, "disagree": 0}, "on_each_pair's_order": {"agree": 3, "disagree": 0}, "mean_difference": -0.153, "mean_absolute_difference_as_percent_of_the_mean_size": 19.7, "mean_absolute_difference_in_changes_between_members_as_percent_of_their_mean_size": 7.9}}}]}